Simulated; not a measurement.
{"material": "amorphous Lu₀.₈Ti₀.₂O₁.₆ on Si", "family": "amorphous insulators on silicon, germanium and other cubic channels", "design": {"channel": "Si", "host": "Lu", "guest": "Ti", "share": 0.2, "nitrogen": 0}, "what": "one periodic stack of amorphous Lu₀.₈Ti₀.₂O₁.₆ and Si(001), with two interfaces", "formula": "Lu36Ti9O88Si88", "method": "A stack is periodic, with two abrupt interfaces on Si(001), and has no native oxide, interlayer, hydrogen or fixed charge. The insulator has just enough extra anions to take the electrons of the faces' cut bonds. The insulator was melted and quenched between the faces by the learned potential PET-MAD, with every mass set to 25 u, under restraints that keep the channel whole, its back bonds free of anions, the anions apart and the film unpolarised. Then r²SCAN relaxed it for up to about eight steps at one k-point, with the channel's inner planes held, and lined up the two sides by the potentials at their atoms. The insulator's edges are medians over 6 cells of the glass alone, which PET-MAD quenched and r²SCAN relaxed. They are from PBE0 with 1/ε∞ of exact exchange, in one snapshot of PET-MAD's zero-point and 300 K vibrations. The channel's edges are HSE06's at r²SCAN's lattice, with the valence edge raised as spin–orbit coupling raises r²SCAN's. The code is our DFT code, but for the channel's lattice and spin–orbit shift and the glass's ε∞, which are VASP's.", "check_against_measurements": {"summary": "This method failed its check, against internal photoemission from one group on 12 channels and photoemission from seven groups on silicon. Between channels, a change in the insulator's conduction edge over the channel's valence edge was 0.68 eV off (root mean square), where 0.5 was allowed and predicting no change gives 0.70. A change of insulator was 0.69 eV off for electrons, against 0.64, and 0.87 for holes, against 0.92. Without silica, both were about twice as far off as predicting no change. Against internal photoemission, the conduction edges of insulators other than silica lay 0.5 eV too low on silicon, on average, and 0.5 eV too high on germanium. Barriers for holes were 0.7 eV too high on average, and Al₂O₃'s and HfO₂'s on silicon 0.9 to 2.3 eV too high. Nine of the alloy channels weren't compared, SiGe among them. The channel's gap, which the barrier for electrons subtracts, is unchecked, as are the density, the permittivity and the bonds.", "properties": {}}, "caveats": ["The potential feels no long-range field, and it sets where the ions near the interface end up, and so the interface's dipole. Melting eight pairs again in r²SCAN moved their mean barriers by up to 0.7 eV, and the standard errors leave that out.", "A stack has a gap if r²SCAN gives it over 0.3 eV at its one k-point. The others are averaged in, and the mean is unsound if they are the majority.", "By our own rule, a cell is partly crystallised if its cations' strongest Bragg peak is over half a perfect crystal's. Glassy ones have 0.15 to 0.4 of it, and some lie between.", "The hybrid's gaps of these glasses can miss those of real films by about 2 eV either way. Silica's is 9.9 eV against a measured 8.9 (Afanas'ev and Stesmans, 2000)."], "against_photoemission": "This very pair wasn't compared. In the check's Lu₂O₃ on Si, the insulator's conduction edge over the channel's valence edge is 0.32 eV below one group's measured value, and the barrier for holes is 0.57 eV above what follows from that group's gap of the insulator. This design may miss by another amount.", "this_stack": {"electron_barrier_ev": 1.569, "hole_barrier_ev": 2.882, "r2scan_gap_at_one_k_point_ev": 1.24}, "mean_of_all_stacks": {"electron_barrier_ev": 1.556, "hole_barrier_ev": 2.899, "percent_with_a_gap": 90.0}, "partly_crystallised": false, "strongest_bragg_peak_of_the_cations": 0.281, "mean_atom_of_the_channel_faces": {"bonds_to_insulator_anions": 2.125, "bonds_to_insulator_cations": 0.0, "bonds_along_the_face": 0.0, "share_with_under_four_bonds": 0.0}, "largest_force_left_ev_angstrom": 0.123, "quench_ps": 14.4, "structure_from_learned_potential": {"lattice_angstrom": [[10.88, 0.0, 0.0], [0.0, 10.88, 0.0], [0.0, 0.0, 30.932]], "sites_fractional": [["Si", 0.0043, 0.0248, 0.444], ["Si", 0.2214, 0.2314, 0.4387], ["Si", 0.9664, 0.4798, 0.4386], ["Si", 0.2705, 0.78, 0.4368], ["Si", 0.498, 0.0105, 0.4471], ["Si", 0.7456, 0.2513, 0.4461], ["Si", 0.5204, 0.5254, 0.4379], ["Si", 0.7325, 0.733, 0.4341], ["Si", 0.1181, 0.3776, 0.3966], ["Si", 0.3723, 0.1245, 0.3986], ["Si", 0.117, 0.8827, 0.3981], ["Si", 0.3746, 0.6306, 0.3954], ["Si", 0.6246, 0.3731, 0.3983], ["Si", 0.8671, 0.1295, 0.3984], ["Si", 0.6177, 0.8835, 0.3984], ["Si", 0.8709, 0.6216, 0.3924], ["Si", 0.9964, 0.2489, 0.3525], ["Si", 0.2482, 0.0007, 0.3528], ["Si", 0.0003, 0.7519, 0.3526], ["Si", 0.2491, 0.5001, 0.353], ["Si", 0.4971, 0.2504, 0.3538], ["Si", 0.749, 0.0002, 0.3534], ["Si", 0.5011, 0.7541, 0.3519], ["Si", 0.7458, 0.4948, 0.3509], ["Si", 0.125, 0.125, 0.3078], ["Si", 0.375, 0.375, 0.3078], ["Si", 0.125, 0.625, 0.3078], ["Si", 0.375, 0.875, 0.3078], ["Si", 0.625, 0.125, 0.3078], ["Si", 0.875, 0.375, 0.3078], ["Si", 0.625, 0.625, 0.3078], ["Si", 0.875, 0.875, 0.3078], ["Si", 0.0, 0.0, 0.2638], ["Si", 0.25, 0.25, 0.2638], ["Si", 0.0, 0.5, 0.2638], ["Si", 0.25, 0.75, 0.2638], ["Si", 0.5, 0.0, 0.2638], ["Si", 0.75, 0.25, 0.2638], ["Si", 0.5, 0.5, 0.2638], ["Si", 0.75, 0.75, 0.2638], ["Si", 0.125, 0.375, 0.2198], ["Si", 0.375, 0.125, 0.2198], ["Si", 0.125, 0.875, 0.2198], ["Si", 0.375, 0.625, 0.2198], ["Si", 0.625, 0.375, 0.2198], ["Si", 0.875, 0.125, 0.2198], ["Si", 0.625, 0.875, 0.2198], ["Si", 0.875, 0.625, 0.2198], ["Si", 0.0, 0.25, 0.1759], ["Si", 0.25, 0.0, 0.1759], ["Si", 0.0, 0.75, 0.1759], ["Si", 0.25, 0.5, 0.1759], ["Si", 0.5, 0.25, 0.1759], ["Si", 0.75, 0.0, 0.1759], ["Si", 0.5, 0.75, 0.1759], ["Si", 0.75, 0.5, 0.1759], ["Si", 0.125, 0.125, 0.1319], ["Si", 0.375, 0.375, 0.1319], ["Si", 0.125, 0.625, 0.1319], ["Si", 0.375, 0.875, 0.1319], ["Si", 0.625, 0.125, 0.1319], ["Si", 0.875, 0.375, 0.1319], ["Si", 0.625, 0.625, 0.1319], ["Si", 0.875, 0.875, 0.1319], ["Si", 0.0013, 0.9984, 0.0897], ["Si", 0.244, 0.2553, 0.087], ["Si", 0.0029, 0.4969, 0.0838], ["Si", 0.252, 0.747, 0.0882], ["Si", 0.5039, 0.9975, 0.0872], ["Si", 0.7561, 0.2457, 0.0862], ["Si", 0.5085, 0.4917, 0.0894], ["Si", 0.7523, 0.7491, 0.0868], ["Si", 0.13, 0.3775, 0.035], ["Si", 0.372, 0.1245, 0.0477], ["Si", 0.1221, 0.8727, 0.0464], ["Si", 0.3826, 0.617, 0.0483], ["Si", 0.6311, 0.3685, 0.0423], ["Si", 0.887, 0.1205, 0.0427], ["Si", 0.6358, 0.8804, 0.0413], ["Si", 0.8729, 0.6214, 0.0408], ["Si", 0.0272, 0.2157, 0.9938], ["Si", 0.2347, 0.0121, 0.0049], ["Si", 0.9842, 0.7679, 0.0006], ["Si", 0.2956, 0.4837, 0.9958], ["Si", 0.4821, 0.2568, 0.003], ["Si", 0.786, 0.983, 0.9957], ["Si", 0.523, 0.7266, 0.0064], ["Si", 0.7296, 0.5121, 0.9951], ["O", 0.0901, 0.3655, 0.7972], ["O", 0.0202, 0.764, 0.7119], ["O", 0.3072, 0.2929, 0.7245], ["O", 0.5736, 0.015, 0.6417], ["Lu", 0.8248, 0.9565, 0.6588], ["O", 0.6177, 0.1309, 0.4551], ["Lu", 0.8164, 0.4871, 0.7128], ["O", 0.2537, 0.2706, 0.5803], ["O", 0.4772, 0.5114, 0.5733], ["O", 0.4642, 0.7637, 0.9609], ["Lu", 0.4009, 0.9232, 0.6689], ["O", 0.7878, 0.1481, 0.6749], ["Ti", 0.6224, 0.1327, 0.519], ["O", 0.8096, 0.7881, 0.4745], ["O", 0.0259, 0.9183, 0.784], ["O", 0.0603, 0.7059, 0.9606], ["O", 0.4886, 0.0138, 0.5023], ["O", 0.1624, 0.6585, 0.8776], ["Ti", 0.0216, 0.6426, 0.9043], ["Lu", 0.6036, 0.6907, 0.6833], ["O", 0.1898, 0.5868, 0.6439], ["O", 0.2488, 0.9054, 0.8803], ["O", 0.4723, 0.2898, 0.6492], ["O", 0.7211, 0.7524, 0.5515], ["O", 0.144, 0.1203, 0.9817], ["Lu", 0.9767, 0.1022, 0.8145], ["O", 0.7021, 0.6481, 0.8722], ["O", 0.2801, 0.283, 0.8992], ["Lu", 0.106, 0.3353, 0.8646], ["O", 0.2355, 0.5364, 0.7345], ["Lu", 0.1249, 0.9217, 0.5969], ["O", 0.9996, 0.6715, 0.7959], ["Lu", 0.1434, 0.1846, 0.5309], ["O", 0.9415, 0.9868, 0.49], ["O", 0.6208, 0.6191, 0.9869], ["Lu", 0.1162, 0.9468, 0.7148], ["O", 0.2227, 0.769, 0.5741], ["O", 0.9565, 0.8146, 0.5599], ["O", 0.5539, 0.1152, 0.7464], ["O", 0.9567, 0.7765, 0.8805], ["O", 0.4777, 0.5436, 0.6594], ["Lu", 0.644, 0.2823, 0.7856], ["O", 0.9699, 0.4923, 0.8849], ["O", 0.827, 0.9434, 0.7247], ["O", 0.46, 0.2732, 0.8127], ["O", 0.7748, 0.6646, 0.7393], ["O", 0.8924, 0.3164, 0.7312], ["Lu", 0.599, 0.8717, 0.5905], ["O", 0.4775, 0.7726, 0.6343], ["Lu", 0.3293, 0.8777, 0.5224], ["Lu", 0.3758, 0.3749, 0.5362], ["Lu", 0.8747, 0.4072, 0.5276], ["O", 0.3742, 0.8843, 0.4517], ["O", 0.2673, 0.2799, 0.4862], ["Lu", 0.2849, 0.7556, 0.9292], ["O", 0.3533, 0.9612, 0.7936], ["O", 0.5276, 0.1704, 0.9638], ["Lu", 0.7744, 0.4376, 0.877], ["O", 0.5366, 0.2418, 0.5485], ["Lu", 0.5892, 0.429, 0.6189], ["O", 0.9617, 0.227, 0.9465], ["O", 0.1261, 0.2993, 0.6587], ["Lu", 0.586, 0.6157, 0.5279], ["O", 0.2854, 0.9467, 0.9619], ["Lu", 0.8233, 0.645, 0.5983], ["Lu", 0.3653, 0.138, 0.7661], ["Ti", 0.3994, 0.3531, 0.8634], ["O", 0.7589, 0.4707, 0.9466], ["O", 0.0023, 0.2924, 0.5567], ["Lu", 0.1122, 0.4114, 0.6024], ["O", 0.4386, 0.0909, 0.8854], ["Lu", 0.3929, 0.7794, 0.7603], ["O", 0.1107, 0.133, 0.4573], ["Lu", 0.7761, 0.8402, 0.8698], ["Lu", 0.6591, 0.9442, 0.7633], ["Lu", 0.6597, 0.643, 0.7979], ["Ti", 0.1416, 0.6353, 0.6968], ["Lu", 0.4317, 0.4472, 0.7164], ["O", 0.2612, 0.7935, 0.702], ["O", 0.3913, 0.3686, 0.9873], ["O", 0.751, 0.2464, 0.501], ["O", 0.6164, 0.9397, 0.8903], ["Ti", 0.8383, 0.8786, 0.5237], ["O", 0.9057, 0.2636, 0.8617], ["O", 0.7198, 0.9994, 0.5464], ["O", 0.0011, 0.5316, 0.4867], ["O", 0.7235, 0.4991, 0.562], ["Ti", 0.5861, 0.0954, 0.9137], ["O", 0.5128, 0.6106, 0.7481], ["Lu", 0.3525, 0.6407, 0.6044], ["O", 0.2912, 0.0543, 0.7073], ["O", 0.7529, 0.0546, 0.9508], ["Ti", 0.8524, 0.1563, 0.9034], ["O", 0.5527, 0.8145, 0.8045], ["O", 0.8833, 0.8707, 0.9823], ["O", 0.0161, 0.9652, 0.6533], ["O", 0.4708, 0.7633, 0.5486], ["O", 0.0105, 0.5204, 0.703], ["O", 0.1249, 0.1347, 0.8556], ["O", 0.7877, 0.8241, 0.8026], ["O", 0.88, 0.0223, 0.8707], ["Ti", 0.9187, 0.7746, 0.7619], ["O", 0.2335, 0.5143, 0.5565], ["Lu", 0.5944, 0.1736, 0.6818], ["O", 0.1834, 0.002, 0.5386], ["Lu", 0.1056, 0.6467, 0.5338], ["O", 0.2513, 0.7265, 0.8001], ["O", 0.6298, 0.6307, 0.4552], ["O", 0.5292, 0.4371, 0.8867], ["O", 0.7891, 0.1339, 0.78], ["O", 0.0361, 0.1296, 0.7406], ["Lu", 0.288, 0.1983, 0.6505], ["Lu", 0.5458, 0.6153, 0.9139], ["Lu", 0.4399, 0.9, 0.8538], ["O", 0.736, 0.7939, 0.6373], ["O", 0.8637, 0.3749, 0.4531], ["O", 0.2814, 0.0101, 0.6231], ["O", 0.2865, 0.5634, 0.9528], ["O", 0.2208, 0.7382, 0.4845], ["O", 0.7352, 0.5368, 0.6523], ["O", 0.5422, 0.8562, 0.7169], ["Lu", 0.1063, 0.3443, 0.7265], ["O", 0.7182, 0.4502, 0.8096], ["O", 0.976, 0.5422, 0.5757], ["Ti", 0.8729, 0.1554, 0.7275], ["O", 0.623, 0.3594, 0.7226], ["Lu", 0.2496, 0.0879, 0.9076], ["O", 0.2843, 0.4519, 0.8424], ["Lu", 0.1679, 0.5538, 0.8013], ["Lu", 0.125, 0.8256, 0.8356], ["O", 0.4745, 0.4851, 0.4857], ["O", 0.691, 0.2115, 0.8895], ["O", 0.422, 0.7212, 0.8811]]}, "structure_after_r2scan": {"lattice_angstrom": [[10.88, 0.0, 0.0], [0.0, 10.88, 0.0], [0.0, 0.0, 30.932]], "sites_fractional": [["Si", 0.0088, 0.0259, 0.4434], ["Si", 0.2242, 0.2334, 0.438], ["Si", 0.9692, 0.4809, 0.4379], ["Si", 0.273, 0.7808, 0.436], ["Si", 0.5007, 0.011, 0.4455], ["Si", 0.7493, 0.2521, 0.4451], ["Si", 0.5224, 0.5267, 0.4372], ["Si", 0.7346, 0.7348, 0.4334], ["Si", 0.1204, 0.379, 0.3963], ["Si", 0.3736, 0.126, 0.3982], ["Si", 0.1188, 0.8825, 0.398], ["Si", 0.3759, 0.6305, 0.3953], ["Si", 0.6259, 0.3741, 0.3982], ["Si", 0.8703, 0.1295, 0.3982], ["Si", 0.6197, 0.8836, 0.3978], ["Si", 0.8728, 0.6229, 0.3924], ["Si", 0.9979, 0.2497, 0.3522], ["Si", 0.2494, 0.0013, 0.3525], ["Si", 0.0014, 0.7526, 0.3521], ["Si", 0.2504, 0.5011, 0.3524], ["Si", 0.4984, 0.2512, 0.3533], ["Si", 0.7505, 0.0012, 0.353], ["Si", 0.502, 0.7544, 0.3515], ["Si", 0.747, 0.4956, 0.3508], ["Si", 0.125, 0.125, 0.3078], ["Si", 0.375, 0.375, 0.3078], ["Si", 0.125, 0.625, 0.3078], ["Si", 0.375, 0.875, 0.3078], ["Si", 0.625, 0.125, 0.3078], ["Si", 0.875, 0.375, 0.3078], ["Si", 0.625, 0.625, 0.3078], ["Si", 0.875, 0.875, 0.3078], ["Si", 0.0, 0.0, 0.2638], ["Si", 0.25, 0.25, 0.2638], ["Si", 0.0, 0.5, 0.2638], ["Si", 0.25, 0.75, 0.2638], ["Si", 0.5, 0.0, 0.2638], ["Si", 0.75, 0.25, 0.2638], ["Si", 0.5, 0.5, 0.2638], ["Si", 0.75, 0.75, 0.2638], ["Si", 0.125, 0.375, 0.2198], ["Si", 0.375, 0.125, 0.2198], ["Si", 0.125, 0.875, 0.2198], ["Si", 0.375, 0.625, 0.2198], ["Si", 0.625, 0.375, 0.2198], ["Si", 0.875, 0.125, 0.2198], ["Si", 0.625, 0.875, 0.2198], ["Si", 0.875, 0.625, 0.2198], ["Si", 0.0, 0.25, 0.1759], ["Si", 0.25, 0.0, 0.1759], ["Si", 0.0, 0.75, 0.1759], ["Si", 0.25, 0.5, 0.1759], ["Si", 0.5, 0.25, 0.1759], ["Si", 0.75, 0.0, 0.1759], ["Si", 0.5, 0.75, 0.1759], ["Si", 0.75, 0.5, 0.1759], ["Si", 0.125, 0.125, 0.1319], ["Si", 0.375, 0.375, 0.1319], ["Si", 0.125, 0.625, 0.1319], ["Si", 0.375, 0.875, 0.1319], ["Si", 0.625, 0.125, 0.1319], ["Si", 0.875, 0.375, 0.1319], ["Si", 0.625, 0.625, 0.1319], ["Si", 0.875, 0.875, 0.1319], ["Si", 0.0019, 0.998, 0.0893], ["Si", 0.2431, 0.2549, 0.0869], ["Si", 0.0022, 0.4971, 0.0841], ["Si", 0.2517, 0.747, 0.0882], ["Si", 0.5033, 0.9979, 0.0874], ["Si", 0.7555, 0.2456, 0.0862], ["Si", 0.5075, 0.4917, 0.0898], ["Si", 0.752, 0.7494, 0.0869], ["Si", 0.1269, 0.3768, 0.0346], ["Si", 0.3697, 0.1229, 0.0477], ["Si", 0.1223, 0.8716, 0.0453], ["Si", 0.3802, 0.6152, 0.0486], ["Si", 0.6276, 0.3674, 0.0426], ["Si", 0.8855, 0.1195, 0.0422], ["Si", 0.6332, 0.8793, 0.0412], ["Si", 0.8717, 0.6207, 0.0408], ["Si", 0.0245, 0.2149, 0.993], ["Si", 0.2328, 0.0134, 0.0039], ["Si", 0.9833, 0.7661, 0.0003], ["Si", 0.2929, 0.4823, 0.9964], ["Si", 0.4778, 0.2566, 0.0033], ["Si", 0.7855, 0.9789, 0.9965], ["Si", 0.5199, 0.7251, 0.0072], ["Si", 0.7256, 0.5117, 0.9969], ["O", 0.1113, 0.3773, 0.801], ["O", 0.03, 0.7621, 0.7117], ["O", 0.3175, 0.2959, 0.7254], ["O", 0.5881, 0.0132, 0.6411], ["Lu", 0.8366, 0.9542, 0.659], ["O", 0.6219, 0.1301, 0.4542], ["Lu", 0.8259, 0.4855, 0.7114], ["O", 0.2591, 0.2702, 0.5802], ["O", 0.4839, 0.5115, 0.5731], ["O", 0.4574, 0.7619, 0.962], ["Lu", 0.4107, 0.9241, 0.6689], ["O", 0.8064, 0.149, 0.674], ["Ti", 0.6265, 0.1311, 0.5178], ["O", 0.8109, 0.7893, 0.4741], ["O", 0.0321, 0.9124, 0.7847], ["O", 0.0594, 0.7049, 0.9595], ["O", 0.4926, 0.0136, 0.5005], ["O", 0.1601, 0.6371, 0.8752], ["Ti", 0.0201, 0.6279, 0.9049], ["Lu", 0.6117, 0.6904, 0.683], ["O", 0.197, 0.5877, 0.644], ["O", 0.2421, 0.9051, 0.8798], ["O", 0.4837, 0.2848, 0.6471], ["O", 0.7277, 0.752, 0.5508], ["O", 0.1442, 0.1231, 0.9804], ["Lu", 0.9703, 0.0838, 0.8157], ["O", 0.6945, 0.6424, 0.8733], ["O", 0.2772, 0.2987, 0.8843], ["Lu", 0.0833, 0.3273, 0.865], ["O", 0.2447, 0.5395, 0.7351], ["Lu", 0.1354, 0.9208, 0.5975], ["O", 0.0121, 0.6653, 0.7943], ["Lu", 0.1478, 0.1842, 0.5307], ["O", 0.9473, 0.9861, 0.4896], ["O", 0.6179, 0.6193, 0.9866], ["Lu", 0.1265, 0.944, 0.7163], ["O", 0.2301, 0.7682, 0.574], ["O", 0.9624, 0.8138, 0.5604], ["O", 0.5681, 0.1139, 0.7423], ["O", 0.9528, 0.7601, 0.8805], ["O", 0.4834, 0.5425, 0.6602], ["Lu", 0.6624, 0.2806, 0.7829], ["O", 0.9579, 0.4806, 0.8891], ["O", 0.8343, 0.9379, 0.7244], ["O", 0.4848, 0.258, 0.8115], ["O", 0.7843, 0.6588, 0.7395], ["O", 0.9013, 0.3179, 0.7348], ["Lu", 0.6076, 0.8712, 0.5902], ["O", 0.4862, 0.7718, 0.634], ["Lu", 0.3354, 0.878, 0.5218], ["Lu", 0.3811, 0.3749, 0.5358], ["Lu", 0.881, 0.4062, 0.5271], ["O", 0.3762, 0.8861, 0.4508], ["O", 0.2709, 0.2817, 0.4857], ["Lu", 0.2797, 0.7567, 0.9311], ["O", 0.3747, 0.9636, 0.7913], ["O", 0.5237, 0.168, 0.9644], ["Lu", 0.7573, 0.4256, 0.8801], ["O", 0.539, 0.24, 0.5464], ["Lu", 0.5948, 0.4305, 0.6193], ["O", 0.961, 0.2246, 0.9446], ["O", 0.1366, 0.3015, 0.6602], ["Lu", 0.5921, 0.6158, 0.5272], ["O", 0.2834, 0.9504, 0.9602], ["Lu", 0.8306, 0.645, 0.5971], ["Lu", 0.3826, 0.1379, 0.7642], ["Ti", 0.4178, 0.358, 0.8557], ["O", 0.756, 0.4655, 0.949], ["O", 0.0073, 0.2924, 0.5574], ["Lu", 0.1196, 0.4113, 0.603], ["O", 0.4361, 0.0861, 0.8856], ["Lu", 0.4015, 0.7792, 0.7601], ["O", 0.1138, 0.1353, 0.457], ["Lu", 0.7716, 0.8304, 0.8708], ["Lu", 0.6672, 0.9418, 0.7634], ["Lu", 0.6645, 0.6376, 0.798], ["Ti", 0.1483, 0.6337, 0.6975], ["Lu", 0.4407, 0.4507, 0.7189], ["O", 0.2727, 0.797, 0.7022], ["O", 0.3868, 0.3663, 0.9855], ["O", 0.7544, 0.2462, 0.4999], ["O", 0.6128, 0.9328, 0.8918], ["Ti", 0.8441, 0.8786, 0.5235], ["O", 0.893, 0.2532, 0.8595], ["O", 0.7256, 0.9995, 0.5454], ["O", 0.0061, 0.5309, 0.4863], ["O", 0.7304, 0.4988, 0.561], ["Ti", 0.5817, 0.0892, 0.9152], ["O", 0.5238, 0.6141, 0.7468], ["Lu", 0.359, 0.6404, 0.6047], ["O", 0.2992, 0.0569, 0.7057], ["O", 0.7504, 0.051, 0.9515], ["Ti", 0.8477, 0.1473, 0.9041], ["O", 0.5609, 0.8105, 0.8061], ["O", 0.8821, 0.8678, 0.9813], ["O", 0.0292, 0.9648, 0.6547], ["O", 0.4773, 0.7646, 0.5481], ["O", 0.0197, 0.5167, 0.7017], ["O", 0.1119, 0.1299, 0.8576], ["O", 0.7967, 0.819, 0.8032], ["O", 0.876, 0.0102, 0.872], ["Ti", 0.9264, 0.7664, 0.7621], ["O", 0.2399, 0.514, 0.5567], ["Lu", 0.6116, 0.1731, 0.6794], ["O", 0.1874, 0.0016, 0.5388], ["Lu", 0.1116, 0.6469, 0.5339], ["O", 0.258, 0.7394, 0.8012], ["O", 0.6312, 0.6325, 0.4544], ["O", 0.5404, 0.4273, 0.8891], ["O", 0.797, 0.1273, 0.7787], ["O", 0.0469, 0.1285, 0.7423], ["Lu", 0.2977, 0.1981, 0.6501], ["Lu", 0.5381, 0.611, 0.9147], ["Lu", 0.4385, 0.8946, 0.854], ["O", 0.7447, 0.7932, 0.6368], ["O", 0.866, 0.3764, 0.4529], ["O", 0.2952, 0.0092, 0.6214], ["O", 0.2806, 0.5628, 0.9532], ["O", 0.2254, 0.7393, 0.4842], ["O", 0.743, 0.5381, 0.6514], ["O", 0.5519, 0.856, 0.7166], ["Lu", 0.1188, 0.349, 0.7285], ["O", 0.7171, 0.4471, 0.8111], ["O", 0.9833, 0.5415, 0.5755], ["Ti", 0.8871, 0.1566, 0.7275], ["O", 0.636, 0.3628, 0.7204], ["Lu", 0.2488, 0.0912, 0.9052], ["O", 0.3728, 0.4802, 0.822], ["Lu", 0.2009, 0.5552, 0.8059], ["Lu", 0.1178, 0.8157, 0.8375], ["O", 0.4776, 0.4865, 0.4853], ["O", 0.6872, 0.2053, 0.8912], ["O", 0.4136, 0.718, 0.8826]]}, "definitions": "The barrier for holes is the channel's valence edge less the insulator's, and that for electrons is the insulator's conduction edge less the channel's. By our own rule, the glass's valence edge passes over one filled level for every 20 anions, which in oxides usually puts it 0.2 to 0.7 eV under the highest, and with nitrogen can put it further. Its conduction edge passes over up to as many empty levels that are spread over fewer than ten atoms.", "run_times": ["r²SCAN and HSE06 on the channel's crystal in our DFT code (8 atoms): 26 s on 16 vCPUs (Intel Xeon).", "melt, quench and vibrations of the glass with PET-MAD, 6 runs (104 atoms): 2,195 to 2,573 s each on 4 vCPUs (AMD EPYC).", "r²SCAN relaxation of the glass in our DFT code, 6 runs (104 atoms): 209 to 984 s each on 16 vCPUs (AMD EPYC, Intel Xeon).", "levels of the glass in our DFT code, once with HSE06 and twice with dielectric-dependent PBE0, 6 runs (104 atoms): 580 to 1,068 s each on 16 vCPUs (AMD EPYC, Intel Xeon).", "melt and quench of the insulator on the channel with PET-MAD, 10 runs (221 atoms): 484 to 1,333 s each on 16 vCPUs (AMD EPYC, Intel Xeon).", "r²SCAN relaxation of the stack in our DFT code, 10 runs (221 atoms): 164 to 284 s each on 16 vCPUs (AMD EPYC)."]}